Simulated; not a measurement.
{"formula": "Mg8Pt2Au", "space_group": "C2/m", "property": "Mössbauer parameters", "of": {"nucleus": "197Au"}, "method": {"name": "r²SCAN", "program": "dft", "known_error": "Those of linear gold(I) were 11 to 38% too small, and those of square-planar gold(III) up to 1.9 mm/s off, most of all where the measured one is near zero."}, "notes": ["Spin–orbit coupling is left out, which can move the gradients at and beside Pt and Au. In our tests it moved some heavy elements' by next to nothing, and Bi's in Bi₂Se₃ by over half.", "The line was fitted to shifts from −1.47 to +2.45 mm/s, so one outside that range may be further off."], "values": {"sites": {"Au": {"isomer_shift_mm_per_s": null, "quadrupole_splitting_mm_per_s": -1.21, "Vzz_1e21_V_per_m2": -11.2, "asymmetry": 0.32, "Vzz_axis": "along c"}}}, "structure": {"cell": {"a": 15.508, "b": 4.462, "c": 6.474, "beta": 111.71}, "sites": [["Mg", "4i", 0.1038, 0, 0.4506], ["Mg", "4i", 0.1696, 0, 0.9413], ["Mg", "4i", 0.3045, 0, 0.7139], ["Mg", "4i", 0.4755, 0, 0.2328], ["Pt", "4i", 0.3197, 0, 0.3172], ["Au", "2a", 0, 0, 0]], "relaxed_in": "r²SCAN", "starting_structure": "a calculated one from the Alexandria database"}, "ground_state": {"method": "r²SCAN", "program": "dft", "energy_above_hull_meV_per_atom": 24, "magnetic_order": "none"}, "notes_on_the_results": {"notes": ["The parameters are for atoms at rest. Velocities are for the γ ray of 77.3 keV. The splitting has the sign of eQVzz, for the ground level's tabulated quadrupole moment Q of +547 mb (Stone, IAEA, INDC(NDS)-0833, 2021).", "At Au the isomer shift comes out as +5.89 mm/s.", "By Löwdin's projections in the DFT code, Au's d orbitals hold 9.83 electrons, and dxy + dx²−y² − (dxz + dyz)/2 − dz² is +0.01, with z along the axis of Vzz. These counts move charge from anions to cations, so they compare only between sites with like neighbours, and to about 0.03 electron. A positive imbalance makes Vzz more positive, but uneven p orbitals, which aren't counted, often outweigh it.", "The isomer shift is against a source in Pt, from the density at the nucleus by a straight line that is fitted to the measured shifts of 12 sites. It misses those by nearly a fifth of their range, so the shift isn't given as a value."]}, "run_times": {"this_property": ["r²SCAN single point with electric field gradients (11 atoms, 960 k-points): 77 s on 4 vCPUs (Intel Xeon).", "r²SCAN single point with electric field gradients on a coarser k-mesh as a check (11 atoms, 450 k-points): 81 s on 4 vCPUs (Intel Xeon).", "r²SCAN single point (11 atoms, 450 k-points): 19 s on 16 vCPUs (AMD EPYC).", "Together these used 16 vCPU-minutes."]}}